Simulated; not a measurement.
{"formula": "Na4Pt3O8", "space_group": "R-3m", "property": "Bader charges", "method": {"name": "r²SCAN, with Bader's analysis of the density", "program": "our DFT code", "known_error": "In our tests on over 100 crystals, our DFT code's and VASP's mean charges of an element differed by 0.01 e in the median, and by about 0.3 e at most, in perchlorates, where our DFT code's match a calculation with all the electrons."}, "notes": ["Sites are numbered by element in the order of the structure's list, and are given only where an element's atoms differ by 0.05 e or more.", "A Bader charge is not an oxidation state: in a salt it's usually smaller, and in an alloy it also counts how the atoms share the space.", "Our own script averages the atoms' charges, and gives any maximum of the density on a bond between two like atoms of a non-metal or metalloid to those atoms.", "The values leave out spin–orbit coupling.", "The remaining notes are on the crystal's structure and ground state.", "In our tests on compounds of Rh, Ir, Pd, Pt or Au with oxygen or a halogen, the gap in r²SCAN was typically 30 to 50% narrower than HSE06's, which may itself be too wide."], "values": {"mean_charges_e": {"Na": 0.87, "Pt": 1.55, "O": -1.02}, "charges_of_unlike_sites_e": {"O1": -0.92, "O2": -1.05}, "mean_basin_volumes_Å3": {"Na": 8.6, "Pt": 13.5, "O": 14.2}}, "structure": {"cell": {"a": 6.211, "c": 16.969}, "sites": [["Na", "3a", 0, 0, 0], ["Na", "3b", 0, 0, 0.5], ["Na", "6c", 0, 0, 0.3544], ["Pt", "9d", 0.5, 0, 0.5], ["O", "6c", 0, 0, 0.2224], ["O", "18h", 0.1523, 0.8477, 0.1012]], "relaxed_in": "r²SCAN", "starting_structure": "a calculated one from the Alexandria database"}, "ground_state": {"method": "r²SCAN", "program": "our DFT code", "energy_above_hull_meV_per_atom": 42, "magnetic_order": "none"}, "run_times": {"this_property": ["Our DFT code, r²SCAN single point with Bader charges (15 atoms, 6×6×6 k-mesh): 24 s on 4 vCPUs (Intel Xeon)."]}}